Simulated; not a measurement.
{"formula": "Cd2Si2AsP3", "space_group": "C2", "property": "point defect", "of": {"defect": "Nb on Si's site"}, "method": {"name": "r²SCAN supercell at one k-point, searched from several starting structures in PBEsol, corrected for its size, and set against HSE06's band edges", "program": "VASP 6.6.1, with our DFT code for the band edges and the permittivity, and pydefect 0.10.1 for the correction", "known_error": "Twenty donors' levels were 0.15 eV from measured ones on average, but the seven deeper than 0.1 eV were 0.4 off and the worst 1.4; formation energies were 0.5 eV off for Schottky and Frenkel pairs, nearly all in halides, and a like calculation of neutral oxygen vacancies was 0.8 eV off."}, "notes": ["Charges from +1 to −3 were calculated, in a supercell of 48 atoms whose images lie 10.5 Å apart. There, at one mean-value k-point, away from Γ, VASP relaxed 19 defect structures with PBEsol, and then, with r²SCAN, the best at each charge that the defect held. A relaxation stops, often at its first step in the second functional, once it is predicted to gain under 4 meV more in the first or 8 meV in the second, and that gain is counted. One that runs out of steps may have up to 50 meV left. The size correction (after Kumagai and Oba) uses a static permittivity of 12.1 to 12.8 by axis.", "Where Nb has a partly filled d or f shell, its levels are less sure, since r²SCAN misplaces such a shell.", "Each charge's spin was chosen at a k-point that splits degenerate levels, and in PBEsol unless another came close there, so a higher one may be the true one. Only the nearest neighbours are listed, so longer bonds may be left out.", "The remaining notes are on the crystal's structure and ground state.", "The gap in r²SCAN is typically 20 to 30% too narrow, by our tests."], "caution": "Some of these results are doubtful; see the notes after them.", "values": {"host_band_gap_eV": 1.91, "stable_charges": [1, 0, -1], "transition_levels": [{"charges": "+1/0", "above_valence_band_eV": 0.77, "below_conduction_band_eV": 1.14}, {"charges": "0/-1", "above_valence_band_eV": 1.56, "below_conduction_band_eV": 0.35}], "formation_energy_with_fermi_level_at_valence_band_top_eV": {"+1": 1.46, "0": 2.22, "-1": 3.78, "-2": 6.3}, "formation_energy_with_fermi_level_in_mid_gap_eV": 2.22, "growth_for_these_energies": {"favours_the_defect": "most", "chemical_potentials_from_elements_at_0_K_eV": {"Nb": -1.93, "Si": -0.37}, "in_equilibrium_with": ["solid CdSiAs₂ from the Materials Project", "solid CdSiP₂ from the Materials Project", "solid Cd₃As₂ from the Materials Project", "solid CdAs₂ from the Materials Project", "solid NbP from the Materials Project"]}, "unpaired_electrons": {"+1": 0, "0": 1, "-1": 2}, "capture_of_a_carrier": {"charge_before": 1, "captures": "electron", "zero_phonon_line_eV": 1.14, "relaxation_energy_eV": 0.1, "mean_phonon_energy_meV": null, "huang_rhys_factor": null, "classical_barrier_to_nonradiative_capture_eV": null, "emission_peak_if_radiative_eV": 1.05, "emission_width_at_300_K_eV": 0.17}}, "structure": {"cell": {"a": 12.007, "b": 5.73, "c": 5.77, "beta": 118.15}, "sites": [["Cd", "4c", 0.1289, 0, 0.8713], ["Si", "4c", 0.1271, 0.4871, 0.3822], ["As", "2a", 0, 0.7016, 0], ["P", "2b", 0, 0.2861, 0.5], ["P", "4c", 0.2497, 0.2394, 0.2969]], "relaxed_in": "r²SCAN", "starting_structure": "a calculated one from the Open Quantum Materials Database"}, "ground_state": {"method": "r²SCAN", "program": "our DFT code", "energy_above_hull_meV_per_atom": 3, "magnetic_order": "none"}, "notes_on_the_results": {"notes": ["Aligned by the mean electrostatic potential, HSE06's valence-band top lies 0.27 eV below r²SCAN's, and its conduction-band bottom 0.10 eV above r²SCAN's, whose gap is 1.53 eV with the supercell's settings. Unless it is said below, a deep level stays put while those edges move, so its depth changes by that edge's shift.", "At a charge of +1, it has 3 P at 2.40 Å and 1 As at 2.48 Å, where Si had 3 P at 2.26 Å and 1 As at 2.35 Å. At a charge of 0, with one unpaired electron and 82% of the atoms' spin on one Nb, it has 3 P at 2.42 Å and 1 As at 2.50 Å, where Si had 3 P at 2.26 Å and 1 As at 2.35 Å. At a charge of −1, with two unpaired electrons and 82% of the atoms' spin on one Nb, it has 3 P at 2.43 Å and 1 As at 2.50 Å, where Si had 3 P at 2.26 Å and 1 As at 2.35 Å.", "These energies put the crystal 3 meV per atom above its competing phases of other formulas, which is within the functional's error, so it is taken as level with them, which narrows the chemical potentials' range or fixes them.", "At a charge of +1 the defect can capture an electron from the conduction-band bottom, which frees 1.14 eV. The atoms then move, by 1.5 amu^½ Å in mass-weighted distance, and give 0.10 eV to phonons, so the emission peaks at 1.05 eV. Of that relaxation, 0.04 eV is the correction for the cell's size, mostly for the ions' polarisation beyond it. The motion and its forces are only those within the cell. They relax too little within the cell for the phonons' energy to be told from noise, but by a classical estimate the band is 0.17 eV wide at half its height at 300 K. As it came, that energy is 33 meV, for a Huang–Rhys factor of 2.9, which is only for information. The two states' parabolas cross 2.9 eV up, which is the classical barrier to capture without light. Any error in HSE06's gap passes into these energies. With so little relaxation the barrier can't be told from noise either. In our tests in GaN, this method's emission peaks were 0.15 to 0.9 eV too low.", "With the Fermi level at the valence-band top, the formation energy is 9.16 eV at a charge of −3. By these runs that charge is never stable, and in a larger cell the defect may not keep it."]}, "run_times": {"this_property": ["Our DFT code, r²SCAN single point (8 atoms, 60 k-points): 8 s on 4 vCPUs (AMD EPYC).", "Our DFT code, HSE06 single point with band energies (8 atoms, 60 k-points, bands at 5 k-points): 96 s on 16 vCPUs (AMD EPYC).", "Our DFT code, r²SCAN single point with band energies (8 atoms, 5×5×5 k-mesh, bands at 4 k-points): 11 s on 4 vCPUs (AMD EPYC).", "Our DFT code, r²SCAN DFPT Γ-point phonons, permittivity and Born charges with their ground state (8 atoms, 96 k-points, further k-points of its own for the field's response): 45 s on 16 vCPUs (AMD EPYC).", "pydefect, finite-size charge corrections, 22 runs: 2 to 3 s each on 4 vCPUs, summing to 51 s.", "Its runs, timed or not, include those on the perfect crystal, and any on an element, but not those behind its hull of competing phases."]}}